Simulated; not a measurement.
{"material": "amorphous SiO₂/largely crystalline HfO₂ with an oxide layer of 75% Pa and 25% Nb", "family": "dipole layers between amorphous silica and largely crystalline hafnia", "design": {"dopant": "Nb", "codopant": "Pa", "share": 75}, "added_cations_1e14_per_cm2": {"Nb": 1.81, "Pa": 5.44}, "method": "Learned potentials made this structure. NEP89 quenched the two films, and PET-MAD relaxed them, and then, with every mass set to 25 u, melted the middle of the stack at 5000 K, held it at 3200 K for 4.5 ps, cooled it to 1400 K in 9 ps and then to 100 K, and relaxed it. r²SCAN at 500 eV (PAW, Γ point, dipole correction) then relaxed it for up to 12 steps, towards 0.12 eV/Å. Atoms tagged 0 stayed where the potentials put them, and those tagged 2 moved as one body. The undoped stacks' and crystalline oxides' values were calculated beforehand in the DFT code, with the same PAW files. A threshold shift is the vacuum step of a blank, which is the same stack with a layer of HfO₂, less this stack's.", "check_against_measurements": "This method missed its check: for six elements, differences between mean shifts were 0.32 V off, where 0.25 was allowed and predicting no change gives 0.44. That supports a large change's direction, and not its size. The other quantities are unchecked. No measured shift was compared for Nb. No measured shift was compared for Pa.", "limits": "There is no silicon channel, gate metal or fixed charge, and the layer was put at the interface by hand. The potentials have no explicit long-range electrostatics. PET-MAD's energies favour large dipoles more than r²SCAN's do, so it probably exaggerates differences between layers. The slab's free faces can set its gap. The melt's height is fixed by an assumed volume for each oxide, which the added thickness mostly repeats.", "note": "This is one small glass. Its step scatters from glass to glass by 0.6 to 1.2 V, depending on the layer, so only the mean of many is a prediction. A state's shares are as the DFT code divides it among the atoms, and another division would give other shares.", "zero_of_the_shifts": "The blank only adds HfO₂ to HfO₂, which should shift nothing, yet its vacuum step lies 0.26 ± 0.05 V from that of the stack with no layer, for an unknown cause. So the zero of these shifts is unsure by about that much, and those from the blank were mostly more negative than the measured ones. This layer's mean shift is negative from the blank and positive from the stack with no layer, so the calculation doesn't show which way it moves a threshold.", "threshold_shift_of_all_cells_V": {"mean": -0.155, "standard_error": 0.06, "cells": 128, "mean_from_the_stack_with_no_layer": 0.11}, "r2SCAN": {"vacuum_step_hafnia_less_silica_eV": -1.992, "slab_gap_eV": 2.764, "highest_filled_state_shares": {"Si": 0.03, "O": 0.95, "Hf": 0.0, "Pa": 0.02, "Nb": 0.0}, "lowest_empty_state_shares": {"Si": 0.0, "O": 0.1, "Hf": 0.0, "Pa": 0.89, "Nb": 0.0}, "threshold_shift_V": 1.03, "largest_force_left_eV_per_angstrom": 0.32, "dopants": {"Nb": {"effective_coordination_number": 4.62, "oxygen_bond_angstrom": 1.928, "share_of_its_oxygens_on_Si": 0.4, "share_of_its_oxygens_on_Hf": 0.2}, "Pa": {"effective_coordination_number": 4.91, "oxygen_bond_angstrom": 2.15, "share_of_its_oxygens_on_Si": 0.4, "share_of_its_oxygens_on_Hf": 0.53}}, "Si_O_Si_bridges": 38, "oxygens_on_one_Si": 20, "O_O_bonds": 0}, "structure_from_the_learned_potentials": {"cell_angstrom": [10.5, 10.5, 30.0], "elements": "Si O Si O O Si Si O Si O O O O Si O Si O O O O Si O Si O O Si Si Si O O O O Si O O Si O O O Si O O O Si O Si O O O O O O O Si Si O O O O O O O Si Si Si O Si O O Si O O Hf Hf Hf Hf Hf O O O Hf Hf O Hf Hf O O O O O O Hf O O O O O O Hf Hf O Hf O O O O O O Hf O O O Hf O Hf O Hf Hf O O O O O Hf O Hf O O O O O Hf Hf O Hf Hf O O O O O O O O Pa O O O Nb O Pa O O O O O O O Pa O O Pa O Pa O O O Pa O O O Nb", "tags": "1111001010010000000001011110000101010010101000101011001100011111111100112221222221112211211212121111121211121212221211212212121212211221211121221111111111111111111111111111", "positions_angstrom": [[7.114, 4.778, 9.172], [5.506, 2.885, 12.105], [9.334, 8.135, 16.099], [9.667, 1.426, 12.122], [0.617, 8.298, 5.825], [5.634, 7.336, 8.505], [6.371, 2.464, 13.396], [6.863, 6.361, 8.955], [9.073, 0.156, 11.315], [8.092, 10.269, 7.901], [0.619, 5.64, 5.96], [4.845, 7.581, 9.912], [3.835, 1.949, 5.334], [0.667, 4.243, 6.79], [4.625, 6.351, 7.679], [8.202, 0.136, 6.306], [4.425, 3.103, 7.576], [7.179, 9.641, 5.495], [0.771, 4.534, 8.389], [8.822, 2.155, 8.535], [4.677, 1.736, 8.414], [5.777, 4.137, 9.834], [8.435, 2.931, 7.168], [1.225, 1.506, 9.821], [2.832, 0.688, 12.098], [3.681, 7.094, 10.961], [4.758, 3.248, 10.721], [1.352, 7.004, 6.421], [7.817, 1.752, 6.184], [5.42, 7.312, 5.333], [9.778, 3.491, 6.468], [9.979, 10.084, 10.141], [3.579, 0.453, 5.977], [4.054, 6.116, 12.265], [2.006, 3.444, 6.358], [2.357, 9.664, 11.79], [9.753, 10.49, 5.826], [1.272, 7.04, 8.054], [1.741, 6.452, 13.63], [5.799, 8.831, 5.899], [3.388, 9.808, 17.613], [2.869, 7.014, 5.872], [8.779, 5.055, 17.184], [7.788, 0.97, 8.949], [6.238, 1.427, 8.738], [0.658, 9.84, 6.322], [8.346, 4.565, 10.197], [2.009, 0.063, 5.768], [1.95, 9.529, 10.217], [0.725, 9.852, 7.931], [7.751, 0.633, 10.514], [2.602, 3.959, 13.338], [3.978, 0.544, 7.555], [3.627, 3.347, 6.18], [3.044, 5.484, 13.445], [0.019, 9.23, 16.122], [5.976, 8.555, 7.492], [4.214, 4.76, 5.581], [7.401, 4.099, 7.691], [3.94, 5.878, 14.809], [2.326, 4.609, 16.813], [4.221, 1.893, 9.943], [9.569, 5.094, 11.141], [1.165, 5.962, 9.243], [5.8, 2.786, 16.316], [3.422, 8.445, 11.83], [0.889, 10.462, 9.443], [10.422, 6.156, 10.253], [4.566, 9.791, 5.416], [4.319, 6.324, 6.076], [5.226, 4.16, 17.001], [2.495, 6.323, 10.136], [6.822, 4.361, 23.135], [9.409, 2.608, 24.234], [4.159, 9.61, 24.226], [4.069, 5.806, 16.915], [9.411, 9.608, 24.231], [8.262, 0.861, 24.659], [5.413, 6.109, 22.651], [2.691, 6.11, 22.846], [1.575, 4.361, 23.138], [5.202, 5.937, 20.421], [10.028, 4.038, 14.768], [0.579, 2.606, 20.317], [9.408, 6.107, 24.233], [5.453, 4.364, 24.61], [2.344, 7.315, 16.719], [1.486, 0.77, 20.998], [0.202, 7.863, 24.6], [6.238, 7.794, 20.962], [7.402, 2.757, 19.01], [1.575, 7.861, 23.13], [1.882, 2.301, 18.898], [8.261, 4.361, 24.662], [5.11, 7.531, 16.549], [0.202, 4.356, 24.608], [6.468, 6.069, 18.873], [8.779, 6.347, 20.018], [5.347, 9.934, 17.017], [2.316, 7.912, 18.665], [4.335, 4.119, 20.247], [6.824, 7.856, 23.132], [3.807, 6.487, 18.96], [2.688, 2.613, 22.85], [3.405, 8.988, 20.12], [5.961, 9.54, 15.185], [8.946, 5.781, 12.486], [0.164, 2.603, 22.652], [2.568, 0.47, 19.061], [7.943, 6.107, 22.84], [8.701, 9.095, 20.192], [5.409, 2.619, 22.65], [6.825, 0.861, 23.132], [2.688, 9.611, 22.838], [10.45, 9.795, 20.513], [5.451, 0.862, 24.599], [5.118, 7.647, 14.533], [5.2, 9.624, 20.577], [8.262, 7.854, 24.659], [6.589, 0.782, 21.02], [7.938, 2.612, 22.845], [3.012, 7.864, 24.657], [1.03, 7.845, 20.879], [4.159, 2.612, 24.236], [8.518, 7.899, 17.443], [1.573, 0.86, 23.132], [8.357, 8.381, 14.83], [3.012, 0.859, 24.657], [4.276, 0.919, 19.986], [0.161, 9.612, 22.646], [5.453, 7.861, 24.603], [8.007, 4.678, 19.007], [7.598, 7.883, 19.165], [3.011, 4.364, 24.667], [4.16, 6.111, 24.236], [0.19, 5.985, 20.506], [5.411, 9.606, 22.643], [9.111, 0.937, 15.07], [7.809, 3.282, 13.524], [1.366, 4.406, 21.067], [0.168, 6.106, 22.653], [5.976, 9.148, 18.8], [0.202, 0.856, 24.606], [7.935, 9.608, 22.85], [5.654, 2.569, 20.288], [9.934, 4.125, 19.465], [10.117, 6.732, 15.605], [5.159, 1.464, 17.053], [9.75, 2.183, 13.909], [6.606, 6.08, 14.55], [1.543, 8.259, 14.764], [5.477, 2.769, 14.712], [0.901, 6.366, 18.666], [7.432, 2.77, 16.392], [6.782, 0.892, 13.296], [3.298, 3.897, 10.884], [1.217, 9.324, 12.921], [6.767, 4.489, 20.955], [8.386, 5.328, 14.472], [0.087, 3.914, 11.62], [1.018, 1.935, 13.864], [8.829, 1.371, 17.398], [10.34, 2.674, 17.093], [1.816, 2.57, 11.741], [7.44, 0.034, 17.341], [9.773, 1.139, 19.658], [1.045, 9.585, 18.845], [0.39, 4.826, 16.98], [3.48, 8.797, 14.568], [6.233, 8.39, 12.942], [8.704, 9.531, 12.39], [7.328, 9.601, 13.701]]}, "structure_after_r2SCAN": {"cell_angstrom": [10.5, 10.5, 30.0], "elements": "Si O Si O O Si Si O Si O O O O Si O Si O O O O Si O Si O O Si Si Si O O O O Si O O Si O O O Si O O O Si O Si O O O O O O O Si Si O O O O O O O Si Si Si O Si O O Si O O Hf Hf Hf Hf Hf O O O Hf Hf O Hf Hf O O O O O O Hf O O O O O O Hf Hf O Hf O O O O O O Hf O O O Hf O Hf O Hf Hf O O O O O Hf O Hf O O O O O Hf Hf O Hf Hf O O O O O O O O Pa O O O Nb O Pa O O O O O O O Pa O O Pa O Pa O O O Pa O O O Nb", "tags": "1111001010010000000001011110000101010010101000101011001100011111111100112221222221112211211212121111121211121212221211212212121212211221211121221111111111111111111111111111", "positions_angstrom": [[7.025, 4.759, 9.142], [5.47, 2.851, 12.012], [8.994, 7.654, 15.849], [9.704, 1.261, 12.231], [0.617, 8.298, 5.825], [5.634, 7.336, 8.505], [6.182, 2.117, 13.248], [6.863, 6.361, 8.955], [9.063, 0.062, 11.34], [8.092, 10.269, 7.901], [0.619, 5.64, 5.96], [4.796, 7.553, 9.906], [3.835, 1.949, 5.334], [0.667, 4.243, 6.79], [4.625, 6.351, 7.679], [8.202, 0.136, 6.306], [4.425, 3.103, 7.576], [7.179, 9.641, 5.495], [0.771, 4.534, 8.389], [8.822, 2.155, 8.535], [4.677, 1.736, 8.414], [5.648, 4.178, 9.798], [8.435, 2.931, 7.168], [1.2, 1.372, 9.834], [2.668, 0.577, 12.127], [3.641, 7.042, 10.942], [4.654, 3.239, 10.681], [1.352, 7.004, 6.421], [7.817, 1.752, 6.184], [5.42, 7.312, 5.333], [9.778, 3.491, 6.468], [9.984, 9.948, 10.19], [3.579, 0.453, 5.977], [3.956, 6.009, 12.261], [2.006, 3.444, 6.358], [2.294, 9.528, 11.826], [9.753, 10.49, 5.826], [1.272, 7.04, 8.054], [1.545, 6.322, 13.386], [5.799, 8.831, 5.899], [2.671, 9.402, 17.234], [2.869, 7.014, 5.872], [8.279, 4.569, 16.531], [7.788, 0.97, 8.949], [6.238, 1.427, 8.738], [0.658, 9.84, 6.322], [8.259, 4.466, 10.134], [2.009, 0.063, 5.768], [1.941, 9.378, 10.239], [0.725, 9.852, 7.931], [7.804, 0.644, 10.512], [2.33, 3.766, 13.267], [3.978, 0.544, 7.555], [3.627, 3.347, 6.18], [2.796, 5.286, 13.303], [-0.378, 8.817, 15.889], [5.976, 8.555, 7.492], [4.214, 4.76, 5.581], [7.401, 4.099, 7.691], [3.632, 5.592, 14.684], [1.914, 4.209, 16.592], [4.162, 1.863, 9.921], [9.532, 5.003, 10.973], [1.124, 5.957, 9.223], [5.248, 2.258, 16.092], [3.424, 8.35, 11.918], [0.874, 10.321, 9.464], [10.326, 6.164, 10.162], [4.566, 9.791, 5.416], [4.319, 6.324, 6.076], [4.717, 3.639, 16.763], [2.429, 6.289, 10.167], [5.928, 3.715, 22.757], [8.515, 1.962, 23.856], [3.264, 8.964, 23.848], [3.76, 5.458, 16.765], [8.517, 8.962, 23.853], [7.368, 0.215, 24.281], [4.518, 5.463, 22.273], [1.797, 5.464, 22.468], [0.681, 3.715, 22.76], [4.511, 5.281, 20.109], [9.881, 3.796, 14.486], [-0.322, 1.956, 19.917], [8.514, 5.461, 23.855], [4.559, 3.718, 24.232], [1.98, 6.858, 16.544], [0.61, 0.168, 20.634], [-0.692, 7.217, 24.222], [5.458, 7.166, 20.556], [6.684, 2.136, 18.805], [0.681, 7.215, 22.752], [0.962, 1.667, 18.48], [7.367, 3.715, 24.284], [4.874, 7.101, 16.311], [-0.692, 3.71, 24.23], [5.661, 5.422, 18.373], [7.923, 5.568, 19.379], [4.635, 9.368, 16.576], [1.568, 7.272, 18.475], [3.553, 3.526, 19.815], [5.93, 7.21, 22.754], [3.147, 5.996, 18.74], [1.794, 1.967, 22.472], [2.582, 8.495, 19.783], [5.738, 9.108, 14.88], [8.906, 5.609, 12.347], [-0.73, 1.957, 22.274], [1.788, -0.135, 18.711], [7.049, 5.461, 22.462], [7.931, 8.268, 19.875], [4.515, 1.973, 22.272], [5.931, 0.215, 22.754], [1.794, 8.966, 22.46], [9.621, 9.128, 20.144], [4.557, 0.216, 24.221], [4.924, 7.267, 14.166], [4.436, 9.043, 20.188], [7.368, 7.208, 24.281], [5.753, 0.134, 20.67], [7.043, 1.966, 22.467], [2.118, 7.218, 24.279], [0.208, 7.165, 20.524], [3.265, 1.966, 23.858], [8.083, 7.457, 17.156], [0.678, 0.214, 22.754], [8.07, 7.781, 14.526], [2.118, 0.213, 24.28], [3.476, 0.366, 19.649], [-0.734, 8.966, 22.268], [4.558, 7.215, 24.225], [7.224, 3.96, 18.154], [6.815, 7.254, 18.655], [2.117, 3.718, 24.289], [3.266, 5.465, 23.858], [-0.728, 5.354, 20.097], [4.517, 8.96, 22.265], [8.467, 0.328, 14.829], [7.6, 2.902, 13.581], [0.379, 3.755, 20.676], [-0.727, 5.46, 22.275], [5.218, 8.605, 18.422], [-0.692, 0.21, 24.228], [7.04, 8.962, 22.472], [4.888, 1.972, 19.898], [9.155, 3.411, 18.78], [9.887, 6.3, 15.472], [4.56, 0.945, 16.753], [9.592, 1.801, 14.18], [6.243, 5.674, 14.26], [1.35, 7.98, 14.723], [5.129, 2.251, 14.482], [0.224, 5.703, 18.362], [6.878, 2.335, 16.385], [6.459, 0.543, 12.982], [3.166, 3.796, 10.921], [1.155, 9.115, 12.932], [5.914, 3.85, 20.635], [8.122, 5.085, 14.186], [0.088, 3.819, 11.315], [0.819, 1.546, 14.131], [8.207, 0.703, 17.046], [9.669, 2.023, 16.312], [1.648, 2.421, 11.683], [6.764, -0.532, 17.064], [8.918, 0.429, 19.297], [0.281, 8.937, 18.521], [-0.013, 4.198, 16.666], [3.324, 8.533, 14.754], [6.133, 8.015, 12.653], [8.608, 9.367, 12.309], [7.125, 9.301, 13.482]]}, "run_times": ["melt and quench of 2 cells with the learned potential PET-MAD, 64 runs (172 atoms): 2,257 to 5,533 s each on 4 vCPUs (AMD EPYC, Intel Xeon).", "r²SCAN relaxation, 128 runs (172 atoms): 308 to 2,374 s each on 16 vCPUs (AMD EPYC, Intel Xeon).", "HSE06 single point, 4 runs (172 atoms): 555 to 691 s each on 16 vCPUs (AMD EPYC)."]}